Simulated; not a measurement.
{"formula": "MgMn4Si8O22", "space_group": "P1", "property": "band gap", "method": {"name": "HSE06, without phonons or spin–orbit coupling", "program": "dft", "known_error": "In our tests on 44 magnetic insulators of 3d metals, HSE06 missed the measured gap, mostly an edge of absorption, by 0.7 eV on average, and was usually too wide."}, "notes": ["Coordinates of k are in the reciprocal axes of the conventional cell.", "The remaining notes are on the crystal's structure and ground state.", "r²SCAN+U can choose the wrong magnetic order, or give one to a crystal that really has none."], "values": {"band_gap_eV": 2.17, "gap_type": "direct", "valence_top_at": "Γ", "conduction_bottom_at": "Γ", "least_direct_gap_eV": 2.17, "sizes_of_the_largest_moments_within_atomic_spheres_μB": {"Mn": 4.15}}, "structure": {"cell": {"a": 7.081, "b": 7.594, "c": 8.627, "alpha": 96.96, "beta": 102.37, "gamma": 108.92}, "sites": [["Mg", "1a", -0.0007, -0.0003, 0], ["Mn", "1a", 0.0402, 0.3747, 0.523], ["Mn", "1a", 0.2972, 0.0973, 0.7667], ["Mn", "1a", 0.5021, 0.3798, 0.5414], ["Mn", "1a", 0.7827, 0.1341, 0.7434], ["Si", "1a", 0.1038, 0.9699, 0.3775], ["Si", "1a", 0.1982, 0.5445, 0.9033], ["Si", "1a", 0.3709, 0.7774, 0.5338], ["Si", "1a", 0.3986, 0.1521, 0.185], ["Si", "1a", 0.6283, 0.5272, 0.9321], ["Si", "1a", 0.6768, 0.9836, 0.3558], ["Si", "1a", 0.915, 0.7227, 0.7449], ["Si", "1a", 0.9242, 0.3743, 0.1174], ["O", "1a", 0.0807, 0.359, 0.7543], ["O", "1a", 0.1111, 0.5227, 0.0608], ["O", "1a", 0.1439, 0.7165, 0.8274], ["O", "1a", 0.1486, 0.7947, 0.4467], ["O", "1a", 0.1802, 0.9956, 0.2133], ["O", "1a", 0.2291, 0.1659, 0.515], ["O", "1a", 0.2983, 0.1621, 0.0037], ["O", "1a", 0.3195, 0.5629, 0.567], ["O", "1a", 0.4459, 0.5979, 0.9613], ["O", "1a", 0.4742, 0.3386, 0.3229], ["O", "1a", 0.4791, 0.9482, 0.6915], ["O", "1a", 0.5186, 0.8122, 0.4109], ["O", "1a", 0.5507, 0.3592, 0.7699], ["O", "1a", 0.5571, 0.0373, 0.1977], ["O", "1a", 0.7346, 0.4577, 0.0852], ["O", "1a", 0.7792, 0.1692, 0.5051], ["O", "1a", 0.7821, 0.5558, 0.5918], ["O", "1a", 0.8049, 0.7137, 0.8998], ["O", "1a", 0.8544, 0.1726, 0.9926], ["O", "1a", 0.8575, 0.9163, 0.3138], ["O", "1a", 0.9645, 0.9446, 0.7394], ["O", "1a", 0.9893, 0.3545, 0.3008]], "relaxed_in": "r²SCAN+U (U = 1.7 eV on Mn)", "starting_structure": "a calculated one from the Materials Project"}, "ground_state": {"method": "r²SCAN+U", "program": "dft", "energy_above_hull_meV_per_atom": 73, "band_gap_eV": 0.94, "magnetic_order": "ferrimagnetic"}, "notes_on_the_results": {"notes": ["Both edges belong to the spin of the positive moments.", "The valence bands are as high at the zone-boundary point k = (0.5, −0.5, 0), to within 0.01 eV."]}, "run_times": {"this_property": ["HSE06 single point with band energies (35 atoms, 18 k-points, bands at 7 k-points, spin-polarised): 92 s on 16 vCPUs (AMD EPYC)."]}}